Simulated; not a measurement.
{"formula": "C7H10N2O2", "space_group": "P-1", "property": "effective masses", "method": {"name": "r²SCAN+rVV10 without spin–orbit coupling or phonons, as the bare bands' conductivity masses, averaged over each edge's carriers at 300 K", "program": "The DFT code and BoltzTraP2 26.3.1"}, "notes": ["A carrier's mass is the harmonic mean over directions.", "The distance to the next band is the least at one k-point, among the states within 0.1 eV of the edge.", "A density-of-states mass gives the effective density of states at 300 K, and can lie under the conductivity mass where a band isn't parabolic.", "Values are capped at 50 mₑ. A heavier mass is only rough, and the interpolation's noise can make it far too light.", "Coordinates of k are in the reciprocal axes of the conventional cell.", "The remaining notes are on the crystal's structure and ground state.", "In a crystal of molecules, the gap in r²SCAN+rVV10 was typically 35 to 45% narrower than by G₀W₀ in our tests."], "caution": "Some of these results are doubtful; see the notes after them.", "values": {"electron_mass_mₑ": 20, "electron_masses_by_direction_mₑ": {"at 13° from the normal to the bc plane": 10, "at 19° from [1−1−1]": 28, "at 10° from [01−1]": 47}, "electron_density_of_states_mass_mₑ": 14, "effective_density_of_conduction_states_at_300_K_per_cm3": 1.3e+21, "conduction_bottom_at": "near k = (0.33, 0.33, 0.25)", "distance_to_the_next_conduction_band_eV": 0.02, "hole_mass_mₑ": 6.0, "hole_masses_by_direction_mₑ": {"at 6° from the normal to the bc plane": 2.9, "at 4° from b": 7.2, "normal to the ab plane": "over 50"}, "hole_density_of_states_mass_mₑ": 6.1, "effective_density_of_valence_states_at_300_K_per_cm3": 3.8e+20, "valence_top_at": "zone-boundary point k = (0, 0, 0.5)", "distance_to_the_next_valence_band_eV": 0.03}, "structure": {"cell": {"a": 5.886, "b": 6.059, "c": 10.677, "alpha": 90.46, "beta": 94.79, "gamma": 115.81}, "sites": [["C", "2i", 0.0273, 0.48, 0.208], ["C", "2i", 0.095, 0.8361, 0.3625], ["C", "2i", 0.1957, 0.43, 0.1212], ["C", "2i", 0.2162, 0.7092, 0.2871], ["C", "2i", 0.3223, 0.7073, 0.5018], ["C", "2i", 0.3767, 0.8681, 0.1867], ["C", "2i", 0.4075, 0.6853, 0.0966], ["H", "2i", 0.0747, 0.6724, 0.7345], ["H", "2i", 0.1111, 0.4718, 0.8445], ["H", "2i", 0.0873, 0.3245, 0.0354], ["H", "2i", 0.1209, 0.9063, 0.5601], ["H", "2i", 0.2775, 0.3193, 0.1697], ["H", "2i", 0.2663, 0.9538, 0.1389], ["H", "2i", 0.3931, 0.7342, -0.001], ["H", "2i", 0.4054, 0.31, 0.8837], ["H", "2i", 0.4488, 0.5366, 0.3767], ["H", "2i", 0.4452, -0.0131, 0.7718], ["O", "2i", 0.0376, 0.0674, 0.6796], ["O", "2i", 0.4072, 0.6718, 0.6049], ["N", "2i", 0.1624, 0.8233, 0.4864], ["N", "2i", 0.3616, 0.6491, 0.3868]], "relaxed_in": "r²SCAN+rVV10", "starting_structure": "a measured one from the Crystallography Open Database"}, "ground_state": {"method": "r²SCAN+rVV10", "program": "dft", "energy_above_hull_meV_per_atom": 112, "magnetic_order": "none"}, "notes_on_the_results": {"notes": ["Holes, whose edge lies at the zone-boundary point k = (0, 0, 0.5): 2.90 mₑ at 6° from the normal to the bc plane, 7.21 at 4° from b and 78 normal to the ab plane, with a harmonic mean of 6.04. Their density-of-states mass, with all bands and valleys, is 6.10 mₑ. At the edge's own wavevector, the next band lies 0.12 eV lower. Among the states within 0.1 eV of the edge, that vertical distance falls to about 0.03 eV.", "HSE06 puts the valence top at Γ, so the holes' masses may differ from these.", "The remaining notes are on the crystal's structure and ground state.", "Its volume ends 6% smaller than in the measured structure from which it began. The calculation leaves out thermal and zero-point expansion."], "on_the_method": {"known_error": "We have no test on crystals of molecules or on bands as narrow as its electrons' and holes', whose masses depend strongly on the functional, and whose real carriers often hop as small polarons."}}, "run_times": {"this_property": ["r²SCAN+rVV10 single point with band energies, 6 runs (42 atoms, 32 k-points): from 6 s (bands at 2 k-points) to 30 s (bands at 320 k-points) on 16 vCPUs, summing to 1.7 min.", "BoltzTraP2, band interpolation and Boltzmann transport (42 atoms, 6 bands, 532 irreducible k-points): 6 s on 4 vCPUs (AMD EPYC).", "Together these used 28 vCPU-minutes."]}}